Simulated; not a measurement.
{"formula": "HfHSeI", "space_group": "R3m", "property": "refractive index and optical absorption", "method": {"name": "r²SCAN+rVV10 by independent particles, moved to HSE06's gap, without excitons, local fields, phonons or spin–orbit coupling", "program": "dft", "known_error": "In our tests on 54 crystals with direct gaps over 1.2 eV, it missed the refractive index measured below the gap by 3% on average, while Abbe numbers were about a quarter too high, and absorption near the edge was often only half the measured."}, "notes": ["Local fields would lower the index and the absorption most for light polarised perpendicular to its layers. In our tests on four layered semiconductors, that index less the one within the layers was 0.2 to 0.6 too high, so a large birefringence may be half the real one, and a small one many times too small or of the wrong sign.", "The onsets share the error of HSE06's gap. In our tests on 150 semiconductors to which it gave 1 to 4 eV, HSE06 missed the measured gap by 0.3 eV on average, and was up to about 1 eV too narrow in ionic ones.", "Coordinates of k are in the reciprocal axes of the conventional cell.", "The remaining notes are on the crystal's structure and ground state.", "The gap in r²SCAN+rVV10 is typically 20 to 30% too narrow, by our tests.", "With spin–orbit coupling a gap in r²SCAN+rVV10 is usually too narrow, so it needn't be nearer the real one than the gap without."], "caution": "Some of these results are doubtful; see the notes after them.", "structure": {"cell": {"a": 3.66, "c": 21.217}, "sites": [["Hf", "3a", 0, 0, 0], ["H", "3a", 0, 0, 0.3401], ["Se", "3a", 0, 0, 0.5885], ["I", "3a", 0, 0, 0.7665]], "relaxed_in": "r²SCAN+rVV10", "starting_structure": "a calculated one from the Alexandria database"}, "values": {"refractive_index_at_long_wavelengths": 2.79, "electronic_permittivity": 7.81, "refractive_index_at_589_nm": 3.03, "refractive_index_at_589_nm_by_polarisation": {"across c": 3.1, "along c": 2.89}, "birefringence_at_long_wavelengths": 0.143, "birefringence_at_589_nm": 0.207, "abbe_number": null, "onset_of_direct_absorption_at_1_per_μm_eV": 2.95, "onset_above_band_gap_eV": 0.46, "onset_of_direct_absorption_at_10_per_μm_eV": 2.99, "direct_absorption_at_589_nm_per_μm": 0, "efficiency_of_an_ideal_solar_cell_0.5_μm_thick_by_direct_absorption_percent": 4.2}, "ground_state": {"method": "r²SCAN+rVV10", "program": "dft", "energy_above_hull_meV_per_atom": 0, "magnetic_order": "none"}, "notes_on_the_results": {"notes": ["Every transition is moved up by 0.49 eV, which makes the least direct gap 2.95 eV, as in HSE06. The band gap in HSE06 is 2.49 eV, and without phonons nothing is absorbed between the two.", "The transition across r²SCAN+rVV10's least direct gap, at a point near k = (0.1, 0.1, 0), is allowed: its Kane energy 2|p|²/m is 1.27 eV, as a mean over polarisations (1.2 across c and 1.5 along c).", "Up to 10 eV, the mean ε₂, smoothed by 0.1 eV, has peaks of 4.8 at 3.2 eV, 14 at 4.6 eV, 13 at 6.2 eV and 5.8 at 8.3 eV.", "The mean index rises by 0.2398 from 656 to 486 nm, for an Abbe number of 8.5, which doesn't count, since with phonons the crystal would absorb some of that light across its indirect gap.", "Sunlight (AM1.5G) offers 6.3 mA/cm² above the band gap of 2.49 eV, of which a film 500 nm thick on a mirror, with no reflection at its front, absorbs 2.1 by direct transitions. With only the radiative loss of a perfect absorber with that gap, a film's efficiency would be 4.2%. With so indirect a gap a real film also absorbs with a phonon's help, as silicon does, and could be far more efficient.", "Spin–orbit coupling, which is left out, narrows the least direct gap by 0.19 eV, and may move the onsets by as much."]}, "run_times": {"this_property": ["HSE06 single point with band energies (4 atoms, 128 k-points, bands at 4 k-points): 14 s on 16 vCPUs (AMD EPYC).", "r²SCAN+rVV10 single point with independent-particle optics (4 atoms, 242 k-points, 121-point k-mesh for the optics, 52 bands, k·p interpolation between the k-points): 23 s on 4 vCPUs (AMD EPYC).", "r²SCAN+rVV10 single point with independent-particle optics (4 atoms, 242 k-points, 1 k-point for the optics, 13 empty bands): 14 s on 4 vCPUs (AMD EPYC).", "Together these used 6.2 vCPU-minutes."]}}